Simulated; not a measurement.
{"formula": "PbY2I2", "space_group": "R-3m", "property": "one free layer's structure and bands, and the energy to peel it off the crystal", "method": {"name": "r²SCAN+rVV10, with HSE06 for the gap that is marked so", "program": "dft", "known_error": "In our tests its exfoliation energies lay within the wide scatter of measurements for three crystals and 35% under the one measurement for a fourth, the gaps of 11 monolayers were on average a fifth narrower than tunnelling spectra give on a substrate (which itself narrows them), and the ionisation energies of three dichalcogenides were within 0.15 eV of the usual values on a substrate, so that with the narrow gaps their affinities came out 0.4 to 0.6 eV too large, while wide-gap BN's ionisation energy was 1.5 eV too small. Those tests were all without HSE06."}, "notes": ["The layer's other figures leave out spin–orbit coupling.", "The shortest contact between the crystal's layers is I–I.", "The layer was relaxed with about 14 Å of vacuum between its images, keeping its symmetry, and wasn't tested for distortions or unstable vibrations. Its cell is converged to about 0.3% by its stress, with any steps made between relaxations in fixed cells.", "The space group and the ground state are the bulk crystal's, as are the sizes of the errors in the later notes, though their warnings about the method hold for the layer too.", "The remaining notes are on the crystal's structure and ground state.", "Without spin–orbit coupling, the gap in r²SCAN+rVV10 of a compound of Pb, Bi or Po can be far wider than the real one, as it is in PbTe and Bi₂Te₃.", "With spin–orbit coupling a gap in r²SCAN+rVV10 is usually too narrow, so it needn't be nearer the real one than the gap without."], "caution": "Some of these results are doubtful; see the notes after them.", "values": {"exfoliation_energy_meV_per_Å2": 13.1, "exfoliation_energy_meV_per_atom": 44, "layer_band_gap_eV": 0.28, "layer_gap_is_direct": false, "layer_least_direct_gap_eV": 0.8, "layer_valence_top_at": "Γ", "layer_conduction_bottom_at": "M", "layer_band_gap_hse06_eV": 0.44, "layer_band_gap_with_spin_orbit_eV": 0.0, "layer_ionisation_energy_eV": 4.19, "layer_electron_affinity_eV": 3.91, "layer_magnetic_order": "none", "layer_thickness_between_outermost_nuclei_Å": 7.23, "layer_strain_when_freed_percent": 0.0, "layer_spacing_in_the_crystal_Å": 10.61, "shortest_contact_between_layers_Å": 4.23}, "structure": {"free_layer": {"layer_group_in_its_standard_setting": "p-3m1", "cell": {"a": 4.389, "b": 4.389, "gamma": 120.0}, "columns": ["element", "x", "y", "height_Å"], "atoms": [["Pb", 0.0, 0.0, 0.0], ["Y", 0.6667, 0.3333, -1.695], ["Y", 0.3333, 0.6667, 1.695], ["I", 0.3333, 0.6667, -3.617], ["I", 0.6667, 0.3333, 3.617]], "relaxed_in": "r²SCAN+rVV10"}, "bulk_crystal": {"cell": {"a": 4.389, "c": 31.817}, "sites": [["Pb", "3a", 0, 0, 0], ["Y", "6c", 0, 0, 0.3866], ["I", "6c", 0, 0, 0.2198]], "relaxed_in": "r²SCAN+rVV10", "starting_structure": "a calculated one, made by putting other elements into a structure from the Materials Project or the Crystallography Open Database and relaxing it with the learned potential PET-OMat"}}, "ground_state": {"method": "r²SCAN+rVV10", "program": "dft", "energy_above_hull_meV_per_atom": 0, "magnetic_order": "none"}, "notes_on_the_results": {"notes": ["Where the edges lie is less sure than the gap, since other valleys may come close.", "In HSE06, by the DFT code, at the same positions and without spin–orbit coupling, the layer's gap is 0.44 eV, indirect by 0.57 eV. The crystal's gap in HSE06 is 0.39 eV.", "In the DFT code's r²SCAN+rVV10, the layer's gap is none, or under 0.05 eV, with spin–orbit coupling and 0.28 eV without. The coupling may have inverted the bands, which wasn't tested.", "The remaining notes are on the crystal's structure and ground state.", "Spin–orbit coupling takes the ground state's density of states at the Fermi level from 0.00 to 0.09 per eV per atom."]}, "run_times": {"this_property": ["r²SCAN+rVV10 single point, 7 runs (5 atoms): from 4 s (49 k-points, cell with vacuum) to 12 s (196 k-points) on 4 vCPUs (AMD EPYC), summing to 49 s.", "r²SCAN+rVV10 relaxation in a fixed cell (5 atoms, 49 k-points, cell with vacuum, 4 steps): 10 s on 4 vCPUs (AMD EPYC).", "r²SCAN+rVV10 single point with band energies, 4 runs (5 atoms, 49 k-points, cell with vacuum): from 5 s (bands at 13 k-points) to 8 s (bands at 39 k-points) on 4 vCPUs (AMD EPYC), summing to 28 s.", "HSE06 single point with band energies, 3 runs (5 atoms): from 13 s (36 k-points, bands at 1 k-point, cell with vacuum) to 30 s (100 k-points, bands at 6 k-points) on 16 vCPUs, summing to 56 s.", "r²SCAN+rVV10+SOC single point with band energies (5 atoms, 36 k-points, bands at 8 k-points, cell with vacuum): 6 s on 16 vCPUs (AMD EPYC).", "Together these used 22 vCPU-minutes."]}}